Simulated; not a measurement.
{"formula": "MgV2O4", "space_group": "P-1", "property": "electric field gradients and quadrupole couplings", "method": {"name": "r²SCAN+U (U = 1 eV on V)", "program": "dft", "known_error": "In our tests on 74 crystals, none a known magnet or with a U, 83 quadrupole couplings lay typically 10% from the measured ones, but small ones can be far off, and in four salts with nearly degenerate d orbitals Fe's Mössbauer splittings were mostly 1.6 to 3 times too large."}, "notes": ["The gradients are for atoms at rest. Vzz is the tensor's principal value of largest size. A coupling is the size of eQVzz/h, for the isotope's tabulated quadrupole moment Q (Stone, IAEA, INDC(NDS)-0833, 2021). A site's number counts its element's sites in the structure's order.", "The gradients are those of the magnetic state, whose order, uneven filling of the orbitals or slight distortion can give a site a gradient or an asymmetry that the structure's symmetry forbids. Where it makes a site's atoms differ, the largest is given. An NQR line leaves out the hyperfine field of that order, which would split it.", "The remaining notes are on the crystal's structure and ground state.", "In our tests on oxides, the gap in r²SCAN with a U missed measured ones by 0.5 eV on average, and was about as often too wide as too narrow.", "r²SCAN+U can choose the wrong magnetic order, or give one to a crystal that really has none.", "With a U, an order of the d orbitals can distort a crystal far more than it really does."], "caution": "Some of these results are doubtful; see the notes after them.", "structure": {"cell": {"a": 2.959, "b": 5.135, "c": 5.189, "alpha": 103.39, "beta": 105.72, "gamma": 90.68}, "sites": [["Mg", "1a", 0, 0, 0], ["V", "2i", 0.2359, 0.7339, 0.4615], ["O", "2i", 0.142, 0.3515, 0.2966], ["O", "2i", 0.3748, 0.1062, 0.7409]], "relaxed_in": "r²SCAN+U (U = 1 eV on V)", "starting_structure": "a calculated one from the Materials Project"}, "values": {"sites": {"Mg": {"Vzz_1e21_V_per_m2": -1.27, "asymmetry": 0.12, "isotope": "25Mg", "quadrupole_coupling_size_MHz": 6.12, "highest_NQR_line_MHz": 1.83}, "V": {"Vzz_1e21_V_per_m2": -6.81, "asymmetry": 0.8, "Vzz_axis": "at 84° to its shortest bond (to O)", "isotope": "51V", "quadrupole_coupling_size_MHz": 8.56, "highest_NQR_line_MHz": 1.71}, "O1": {"Vzz_1e21_V_per_m2": -0.95, "asymmetry": 0.85, "isotope": "17O", "quadrupole_coupling_size_MHz": 0.591, "highest_NQR_line_MHz": 0.16}, "O2": {"Vzz_1e21_V_per_m2": 0.62, "asymmetry": 0.65, "isotope": "17O", "quadrupole_coupling_size_MHz": 0.383, "highest_NQR_line_MHz": 0.108}}}, "ground_state": {"method": "r²SCAN+U", "program": "dft", "energy_above_hull_meV_per_atom": 57, "magnetic_order": "antiferromagnetic"}, "notes_on_the_results": {"notes": ["By Löwdin's projections, V's d orbitals hold 3.32 electrons, and dxy + dx²−y² − (dxz + dyz)/2 − dz² is −0.53, with z along the axis of Vzz. These counts move charge from anions to cations, so they compare only between sites with like neighbours, and to about 0.03 electron. A positive imbalance makes Vzz more positive, but uneven p orbitals, which aren't counted, often outweigh it.", "Where the asymmetry is near 1, Vzz's sign and axis say little.", "The remaining notes are on the crystal's structure and ground state.", "The crystal's relaxation began in space group C2/m with 7 atoms in the primitive cell, and didn't keep that symmetry.", "The crystal lies 57 meV per atom above another structure of this formula, one from the Materials Project in space group I4_1/a.", "The electrons with a U may settle in several states, and this is the lowest that a search found in this cell."]}, "run_times": {"this_property": ["r²SCAN+U single point with electric field gradients (14 atoms, 288 k-points, spin-polarised): 29 s on 16 vCPUs (AMD EPYC).", "r²SCAN+U single point (14 atoms, 288 k-points, spin-polarised): 42 s on 16 vCPUs (AMD EPYC).", "Together these used 19 vCPU-minutes."]}}